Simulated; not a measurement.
{"material": "amorphous Ge₄₈Te₃₄Se₁₈", "nominal_atomic_percent": {"Ge": 48.0, "Se": 18.0, "Te": 34.0}, "how_its_cells_were_made": "A learned potential (a NEP) cooled 6 melts of about 100 atoms (starting temperature 1200 K) at 0.7 to 2.1 K/ps, under 0.3 GPa, and another, PET-MAD, annealed them. VASP, in r²SCAN+rVV10 without spin, then relaxed each glass's atoms and volume at 0 K. The melts were cooled under a load, which was chosen to bring six trial glasses near their measured densities. So fast a quench leaves more disorder than a real glass has, and the composition may really crystallise or unmix.", "cell": "Number 3 of 6. One cell's values scatter about the glass's.", "atoms_in_the_cell": {"Ge": 48, "Se": 18, "Te": 34}, "structure": {"method": "A learned potential's quench, last relaxed in r²SCAN+rVV10 by our DFT code.", "cubic_cell_side_angstrom": 14.193, "positions_angstrom": {"Ge": [[6.05, 2.06, 14.07], [3.37, 0.62, 5.07], [2.57, 11.21, 8.42], [12.54, 6.0, 6.8], [9.11, 10.85, 6.64], [7.84, 8.86, 5.05], [13.69, 8.29, 2.57], [5.75, 8.79, 12.58], [4.83, 11.47, 5.13], [8.77, 2.84, 11.85], [1.37, 4.59, 8.5], [13.24, 11.06, 6.98], [7.73, 13.11, 9.21], [2.67, 7.4, 10.36], [11.69, 2.7, 1.79], [12.78, 3.35, 13.27], [0.26, 4.76, 3.14], [9.74, 8.16, 12.49], [3.09, 13.71, 8.48], [13.98, 12.35, 10.9], [11.36, 13.85, 5.71], [1.24, 2.84, 4.43], [6.04, 5.21, 11.16], [4.96, 2.47, 3.54], [5.84, 9.38, 1.61], [5.71, 13.82, 2.45], [9.61, 3.28, 5.05], [13.34, 11.72, 1.21], [9.58, 8.12, 8.56], [0.4, 13.92, 1.35], [5.57, 8.21, 8.33], [0.62, 11.88, 5.08], [1.52, 1.61, 10.14], [12.89, 6.65, 10.66], [2.69, 0.5, 0.45], [8.22, 0.65, 7.29], [12.47, 11.02, 12.79], [9.76, 0.0, 0.0], [4.67, 5.86, 2.51], [11.81, 9.36, 3.82], [5.43, 1.86, 9.82], [1.68, 0.56, 12.39], [10.42, 5.8, 5.13], [2.62, 8.17, 0.51], [5.55, 4.61, 6.93], [8.73, 11.86, 0.14], [9.01, 11.43, 10.77], [13.51, 7.13, 0.31]], "Se": [[13.65, 0.75, 13.52], [12.12, 9.02, 6.19], [4.19, 6.15, 8.78], [3.57, 12.84, 3.35], [5.55, 13.7, 10.17], [0.32, 10.54, 9.12], [4.9, 13.75, 0.08], [7.07, 7.84, 0.34], [11.81, 11.69, 3.33], [4.14, 10.17, 0.13], [9.75, 1.9, 3.1], [7.82, 0.75, 12.68], [7.26, 11.34, 12.53], [13.73, 0.22, 9.62], [4.87, 13.51, 6.6], [1.99, 12.4, 11.94], [7.04, 11.15, 7.94], [12.05, 4.86, 2.98]], "Te": [[0.44, 3.96, 11.07], [7.42, 7.69, 10.29], [11.57, 9.16, 10.69], [3.06, 2.8, 1.55], [4.05, 9.79, 10.1], [8.73, 13.19, 5.2], [0.32, 7.13, 8.41], [3.98, 6.55, 12.64], [0.96, 5.11, 0.61], [1.13, 14.12, 6.52], [11.26, 6.15, 13.64], [3.97, 2.53, 7.73], [2.56, 10.12, 6.03], [13.75, 3.52, 6.64], [8.14, 6.64, 6.57], [7.8, 4.73, 13.3], [3.68, 4.65, 4.84], [5.21, 8.19, 3.86], [7.29, 11.41, 2.42], [7.11, 2.54, 5.62], [10.86, 5.7, 8.98], [10.8, 13.13, 11.96], [4.36, 2.79, 11.99], [10.46, 9.86, 0.34], [9.65, 7.82, 3.26], [13.46, 1.16, 3.28], [1.15, 10.25, 2.21], [11.16, 12.32, 8.06], [11.2, 2.6, 11.16], [6.87, 4.38, 2.82], [7.68, 3.13, 9.43], [0.65, 8.67, 12.84], [10.61, 1.88, 7.23], [0.81, 6.98, 4.38]]}}, "density": {"method": "The volume that VASP's r²SCAN+rVV10 gave after the learned potential's quench.", "known_error": "It was about 4% under the measured density in 32 chalcogenide glasses and films.", "g_per_cm3": 5.37}, "thermal_conductivity": {"method": "Calculated by the harmonic theory of Allen and Feldman, in r²SCAN+rVV10 without spin, by our plane-wave PAW DFT code. That relaxed the cell's atoms again at its volume, to 0.003 eV/Å, and found its force constants by perturbation theory, at 300 eV and Γ. They were interpolated to 4×4×4 wavevectors. The long-ranged forces of the Born charges are left out in this cell, where the filled and empty levels at that k-point, which may be a defect's, lie within 0.5 eV, and the levels there are smeared by 0.05 eV. A mode's diffusivity sums its couplings to the others by the heat flux, and we gave that sum's delta function a Gaussian's standard deviation of 0.35 meV, which is four spacings of the lower half of the modes. The modes have Bose–Einstein statistics, and the structure is frozen at every temperature. Anharmonicity, the long free paths of sound waves, any electrons' heat and a film's interfaces are left out.", "known_error": "It usually reads low, and it failed its check on changes. For about 35 chalcogenide glasses and films at room temperature, it gave a median of about 0.75 of the measured value, and 0.6 to 1.15 for eight in ten. Most bulk selenides read about 0.7, as did Ge₂Sb₂Te₅, the best-measured film, while one laboratory's films and two Te-rich glasses mostly read high. It followed the changes among bulk Ge–Ga–Se glasses, but among like tellurides it did worse than assuming none. Other temperatures are unchecked, and many such glasses soften or crystallise below 600 K.", "at_300_k_w_per_m_k": 0.177, "along_x_y_and_z_at_300_k_w_per_m_k": [0.176, 0.179, 0.177], "by_temperature_w_per_m_k": {"100 K": 0.163, "150 K": 0.171, "200 K": 0.175, "250 K": 0.176, "300 K": 0.177, "400 K": 0.178, "500 K": 0.179, "600 K": 0.179}}, "notes_on_the_results": {"remarks": ["1 of the 6 melts showed Bragg peaks at first, and ended amorphous only when cooled again, faster."]}, "run_times": ["r²SCAN+rVV10 relaxation, perturbation theory and Allen–Feldman sums in our DFT code (100 atoms): 1,168 s on 16 vCPUs (AMD EPYC)."]}